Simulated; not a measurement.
{"formula": "CaNiIrSi2", "space_group": "I-4m2", "property": "relaxed structure and formation energy", "method": {"name": "r²SCAN", "program": "dft", "known_error": "On magnetic metals in our tests, it missed measured formation enthalpies by 0.08 eV per atom and volumes by 2% on average. Its competing phases and elements may have used any of our builds. Put on one zero, their energies agreed within 0.13 meV per atom in nine of ten, but about one magnetic run in fifty ended in another state."}, "notes": ["A learned potential took the relaxation's first steps, and DFT finished it. No distortion of lower symmetry was looked for, except any that an order of spins or orbitals brings, so the crystal may be unstable against one.", "The values with spin–orbit coupling rest on a further run, with no atom moved and the spins started along c. All the others leave it out.", "The hull is built from a list of measured and predicted phases of these elements, in the same method. Most of those were relaxed by a learned potential and then loosely by DFT, which in a few left the potential's cell as it was.", "In our tests the cohesive energies of 22 transition metals missed by 0.4 eV per atom on average, and a compound carries its elements' errors in proportion.", "The states at the Fermi level are averaged over about 0.1 eV.", "The formation energy is relative to fcc Ca, ferromagnetic fcc Ni, fcc Ir and diamond Si.", "Our list of phases has no other structure of this formula, so none was compared."], "caution": "Some of these results are doubtful; see the notes after them.", "structure": {"cell": {"a": 3.985, "c": 10.04}, "sites": [["Ca", "2a", 0, 0, 0], ["Ni", "2c", 0, 0.5, 0.25], ["Ir", "2d", 0, 0.5, 0.75], ["Si", "4e", 0, 0, 0.3748]], "relaxed_in": "r²SCAN", "before_relaxation": {"source": "a calculated one, made by putting other elements into a structure from the Materials Project or the Crystallography Open Database and relaxing it with the learned potential PET-OMat", "space_group": "I-4m2", "cell": {"a": 3.983, "c": 10.129}, "sites": [["Ca", "2a", 0, 0, 0], ["Ni", "2c", 0, 0.5, 0.25], ["Ir", "2d", 0, 0.5, 0.75], ["Si", "4e", 0, 0, 0.3773]]}}, "values": {"formation_energy_eV_per_atom": -0.816, "energy_above_hull_meV_per_atom": 21, "cohesive_energy_eV_per_atom": 5.46, "band_gap_eV": 0.0, "states_at_fermi_level_per_eV_per_atom": 0.41, "unenhanced_sommerfeld_coefficient_mJ_per_K2_per_mol_of_atoms": 0.97, "density_g_per_cm3": 7.23, "volume_Å3_per_atom": 15.94, "magnetic_order": "antiferromagnetic", "kind_of_order_is_decided_in_this_method": false, "net_moment_μB_per_formula_unit": 0.0, "formation_energy_with_spin_orbit_eV_per_atom": -0.809, "band_gap_with_spin_orbit_eV": 0.0, "states_at_fermi_level_with_spin_orbit_per_eV_per_atom": 0.43, "dimensions_of_bonding": 3, "is_polar": false, "nearest_neighbours_Å": {"Ir–Si": 2.35, "Ni–Si": 2.35, "Ca–Si": 3.09}, "neighbours": {"Ca": "8 Si at 3.09 Å, 4 Ni at 3.20 Å and 4 Ir at 3.20 Å", "Ni": "4 Si at 2.35 Å, 4 Ir at 2.82 Å and 4 Ca at 3.20 Å", "Ir": "4 Si at 2.35 Å, 4 Ni at 2.82 Å and 4 Ca at 3.20 Å", "Si": "2 Ni at 2.35 Å, 2 Ir at 2.35 Å, 1 Si at 2.51 Å and 4 Ca at 3.09 Å"}, "shortest_distances_of_other_pairs_Å": {"Ca–Ca": 3.98, "Ni–Ni": 3.98, "Ir–Ir": 3.98}, "lowest_mixture_of_other_formulas": [{"formula": "CaIr2Si2", "space_group": "I4/mmm", "share_of_atoms": 0.5, "formation_energy_eV_per_atom": -1.022, "structure_is_by_analogy": true}, {"formula": "CaNi2Si2", "space_group": "I4/mmm", "share_of_atoms": 0.5, "formation_energy_eV_per_atom": -0.653, "structure_is_from": "the Materials Project"}], "energy_above_that_mixture_meV_per_atom": 21}, "notes_on_the_results": {"notes": ["The magnetic order is undecided, since the lowest states are too close to rank with confidence. DFT often gives a metal weak moments that the real one lacks, so this one's may not be real."]}, "run_times": {"relaxation_and_ground_state": ["The learned potential PET-OMat, first guess at the structure, which DFT may not use (5 atoms): 9 s on 4 vCPUs (Intel Xeon).", "r²SCAN single point, 9 runs: from 6 s (5 atoms, 400 k-points, light settings) to 26 s (10 atoms, 200 k-points, spin-polarised, light settings) on 4 vCPUs (AMD EPYC), summing to 2.0 min.", "r²SCAN single point, 2 runs (10 atoms, spin-polarised): 17 s (288 k-points, light settings) and 22 s (600 k-points) on 16 vCPUs (AMD EPYC).", "r²SCAN relaxation (5 atoms, 512 k-points, spin-polarised, 5 steps): 23 s on 4 vCPUs (AMD EPYC).", "r²SCAN single point with band energies (10 atoms, 600 k-points, bands at 252 k-points, spin-polarised): 51 s on 16 vCPUs (AMD EPYC).", "r²SCAN single point with density of states (10 atoms, 5×5×5 k-mesh, 10×10×10 k-mesh for the density of states, spin-polarised): 17 s on 16 vCPUs (AMD EPYC).", "r²SCAN+SOC single point with density of states (10 atoms, 5×5×5 k-mesh, 10×10×10 k-mesh for the density of states): 56 s on 16 vCPUs (AMD EPYC).", "Together these used 54 vCPU-minutes."]}}